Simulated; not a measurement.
{"formula": "Ba4CoRe2O12", "space_group": "R-3m", "property": "effective masses", "method": {"name": "r²SCAN+U without spin–orbit coupling or phonons, as the bare bands' conductivity masses, averaged over each edge's carriers at 300 K", "program": "The DFT code and BoltzTraP2 26.3.1"}, "notes": ["A carrier's mass is the harmonic mean over directions.", "The distance to the next band is the least at one k-point, among the states within 0.1 eV of the edge.", "A density-of-states mass is that of one band with both spins which would hold as many carriers.", "Spin–orbit coupling on its heavy atoms can change the masses markedly.", "The moments are held in their order, which a real crystal may have lost at 300 K. Another order, even of nearly the same energy, can halve or double a heavy mass.", "Values are capped at 50 mₑ. A heavier mass is only rough, and the interpolation's noise can make it far too light.", "These masses can depend strongly on the U, and with the same U two codes differed by a quarter in one of our tests. Real carriers in such a crystal may hop as small polarons, which are left out.", "Coordinates of k are in the reciprocal axes of the conventional cell.", "The remaining notes are on the crystal's structure and ground state.", "In our tests on oxides, the gap in r²SCAN with a U missed measured ones by 0.5 eV on average, and was about as often too wide as too narrow.", "r²SCAN+U can choose the wrong magnetic order, or give one to a crystal that really has none."], "caution": "Some of these results are doubtful; see the notes after them.", "values": {"electron_mass_mₑ": 2.3, "electron_masses_by_direction_mₑ": {"in the ab plane": 2.0, "along c": 3.5}, "electron_density_of_states_mass_mₑ": 1.9, "effective_density_of_conduction_states_at_300_K_per_cm3": 6.4e+19, "conduction_bottom_at": "Γ", "distance_to_the_next_conduction_band_of_its_spin_eV": 0.09, "distance_to_the_conduction_bottom_of_the_other_spin_eV": 0.08, "hole_mass_mₑ": 3.7, "hole_masses_by_direction_mₑ": {"in the ab plane": 2.5, "along c": "over 50"}, "hole_density_of_states_mass_mₑ": 6.2, "effective_density_of_valence_states_at_300_K_per_cm3": 3.9e+20, "valence_top_at": "zone-boundary point k = (0.5, 0, 0.5)", "distance_to_the_next_valence_band_of_its_spin_eV": 0.1, "distance_to_the_valence_top_of_the_other_spin_eV": 0.47}, "structure": {"cell": {"a": 5.715, "c": 27.807}, "sites": [["Ba", "6c", 0, 0, 0.131], ["Ba", "6c", 0, 0, 0.2919], ["Co", "3a", 0, 0, 0], ["Re", "6c", 0, 0, 0.4192], ["O", "18h", 0.1562, 0.8438, 0.4541], ["O", "18h", 0.1567, 0.8433, 0.6229]], "relaxed_in": "r²SCAN+U (U = 2.3 eV on Co)", "starting_structure": "a calculated one from the Materials Project"}, "ground_state": {"method": "r²SCAN+U", "program": "dft", "energy_above_hull_meV_per_atom": 0, "magnetic_order": "ferromagnetic", "kind_of_order_is_decided_in_this_method": false}, "notes_on_the_results": {"notes": ["Holes, whose edge lies at the zone-boundary point k = (0.5, 0, 0.5): 2.46 mₑ in the ab plane and 120 along c, with a harmonic mean of 3.66. Their density-of-states mass, that of one band with both spins which would hold as many carriers as all their valleys do, is 6.21 mₑ. At the edge's own wavevector, the next band of its spin lies 0.47 eV lower. Among the states within 0.1 eV of the edge, that vertical distance falls to about 0.10 eV. The other spin's edge lies about 0.47 eV lower.", "The remaining notes are on the crystal's structure and ground state.", "The magnetic order is undecided, since the lowest states are too close to rank with confidence.", "The gap depends on the order: in r²SCAN+U and on the same k-points, another state, with opposed spins and no net moment, has a gap that is 0.11 eV wider."], "on_the_method": {"known_error": "We have no test on magnets or on bands as narrow as its holes', whose masses depend strongly on the functional and the U, and whose real carriers often hop as small polarons."}}, "run_times": {"this_property": ["r²SCAN+U single point with band energies, 6 runs (19 atoms, 200 k-points, spin-polarised): from 12 s (bands at 1 k-point) to 59 s (bands at 320 k-points) on 16 vCPUs (AMD EPYC), summing to 3.5 min.", "BoltzTraP2, band interpolation and Boltzmann transport (19 atoms, 12 bands, 266 irreducible k-points): 9 s on 4 vCPUs (AMD EPYC).", "Together these used 57 vCPU-minutes."]}}